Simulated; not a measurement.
{"material": "WSTe on Mo₀.₅W₀.₅Se₂", "family": "stacked monolayers of transition-metal dichalcogenides", "design": {"first": "Mo0.5W0.5Se2", "second": "WSTe"}, "what": "The band offsets of one monolayer on another. The barrier for an electron is the second sheet's conduction edge less the first's, and for a hole the first's valence edge less the second's. Where a sheet's two faces are of different elements, the one named last faces the other sheet. A polar sheet's free structure may be given either way up. No sheet's stability was tested. Structures are Cartesian, in Å.", "method": "Each free sheet is relaxed in r²SCAN+rVV10 within its structure type, after a rough relaxation in PBEsol. Its band edges against the vacuum are HSE06's, with r²SCAN's shift by spin–orbit coupling. A slightly strained common cell, relaxed in r²SCAN+rVV10, adds the dipole that joining makes. It stands for a twisted or incommensurate stack, on which the spacing and binding depend. The sheets' mixing of states and screening of each other are left out, as are excitons, and an alloy is one ordered cell. All is in VASP, without spin polarisation.", "check_against_measurements": {"summary": "Five measured barriers for electrons, all between dichalcogenides of Mo, W or Pt, were missed by 0.07 eV on average, and the difference between two that share a sheet by 0.13 eV, against 0.29 for predicting no change. Three are differences of excitons' energies that neglect their binding, so are probably too small (Baranowski 2017, Catanzaro 2023, Zhao 2024), one is converted from a valence offset (Li 2021, with Goryca 2019's gaps), and the only one from tunnelling spectra was missed by 0.26 eV (Zhang 2025). No polar sheet, no sheet of Zr, Hf or Pd, and no gap or binding energy was checked.", "properties": {"barrier for electrons": {"bar": "missed, with only five measured junctions and four independent changes, where it asks for six of each (their error in a change was 0.13 eV, against 0.29 for predicting none)", "least_change_taken_as_resolved": "0.3 eV"}}, "failed": {"barrier for holes": "an error in a change of 1.12 eV, against a bar of 0.35 and 1.07 for predicting no change, mostly through three doubtful measurements among nine"}}, "first": {"name": "Mo0.5W0.5Se2", "formula": "MoWSe4", "structure_type": "trigonal prisms, with the metals ordered in a 2×2 cell", "edges_against_the_facing_vacuum_eV": {"r2SCAN": {"valence": -5.431, "conduction": -3.841}, "HSE06": {"valence": -5.625, "conduction": -3.689}, "HSE06_with_spin_orbit_shift": {"valence": -5.459, "conduction": -3.7}}, "edges_in_this_cell's_zone": ["K", "K"], "gap_eV": 1.759, "least_direct_gap_eV": 1.759, "vacuum_rise_from_far_to_facing_side_eV": -0.0, "before_relaxing": {"symbols": ["Se", "Mo", "Se", "Se", "Mo", "Se", "Se", "W", "Se", "Se", "W", "Se"], "cell": [[6.7072, 0.0, 0.0], [-3.3536, 5.808606, 0.0], [0.0, 0.0, 17.349461]], "positions": [[-0.0, 1.936202, 7.0], [0.0, 0.0, 8.674731], [-0.0, 1.936202, 10.349461], [-1.6768, 4.840505, 7.0], [-1.6768, 2.904303, 8.674731], [-1.6768, 4.840505, 10.349461], [3.3536, 1.936202, 7.0], [3.3536, 0.0, 8.674731], [3.3536, 1.936202, 10.349461], [1.6768, 4.840505, 7.0], [1.6768, 2.904303, 8.674731], [1.6768, 4.840505, 10.349461]]}, "relaxed": {"symbols": ["Se", "Mo", "Se", "Se", "Mo", "Se", "Se", "W", "Se", "Se", "W", "Se"], "cell": [[6.614551, 0.000337, 0.0], [-3.306984, 5.727864, 0.0], [0.0, 0.0, 17.327171]], "positions": [[0.001063, 1.909902, 7.0], [0.004813, 0.002779, 8.663585], [0.001063, 1.909902, 10.327171], [-1.652429, 4.773834, 7.0], [-1.648679, 2.866711, 8.663585], [-1.652429, 4.773834, 10.327171], [3.306635, 1.909087, 7.002465], [-0.004978, 5.72499, 8.663585], [3.306635, 1.909087, 10.324706], [1.653143, 4.773019, 7.002465], [1.648514, 2.861058, 8.663585], [1.653143, 4.773019, 10.324706]]}}, "second": {"name": "WSTe", "formula": "WTeS", "structure_type": "trigonal prisms, like MoS₂", "edges_against_the_facing_vacuum_eV": {"r2SCAN": {"valence": -4.419, "conduction": -3.064}, "HSE06": {"valence": -4.64, "conduction": -2.903}, "HSE06_with_spin_orbit_shift": {"valence": -4.597, "conduction": -2.948}}, "edges_in_this_cell's_zone": ["0.06 Å⁻¹ from Γ", "K"], "gap_eV": 1.649, "least_direct_gap_eV": 1.746, "vacuum_rise_from_far_to_facing_side_eV": -1.481, "before_relaxing": {"symbols": ["S", "W", "Te"], "cell": [[3.1702, 0.0, 0.0], [-1.5851, 2.745474, 0.0], [0.0, 0.0, 17.635568]], "positions": [[0.0, 1.830316, 7.0], [0.0, 0.0, 8.583144], [0.0, 1.830316, 10.635568]]}, "relaxed": {"symbols": ["S", "W", "Te"], "cell": [[3.349885, 0.0, 0.0], [-1.674943, 2.901086, 0.0], [0.0, 0.0, 17.371237]], "positions": [[-0.0, 1.934057, 7.0], [-0.0, 0.0, 8.476005], [-0.0, 1.934057, 10.371237]]}}, "alignment": "type II, with electrons in Mo₀.₅W₀.₅Se₂ and holes in WSTe, 1.02 eV apart", "barriers_from_first_into_second_eV": {"electron": 0.633, "hole": -0.743}, "stack": {"principal_strains": [[0.0275, 0.0275], [-0.0254, -0.0254]], "spacing_A": 3.744, "rigid_binding_meV_per_A2": 18.31, "rise_of_second_sheet_by_the_dipole_eV": -0.119, "before_relaxing": {"symbols": ["Se", "Mo", "Se", "Se", "Mo", "Se", "Se", "W", "Se", "Se", "W", "Se", "Se", "Mo", "Se", "Se", "Mo", "Se", "Se", "W", "Se", "Se", "W", "Se", "Se", "Mo", "Se", "Se", "Mo", "Se", "Se", "W", "Se", "Se", "W", "Se", "S", "W", "Te", "S", "W", "Te", "S", "W", "Te", "S", "W", "Te", "S", "W", "Te", "S", "W", "Te", "S", "W", "Te", "S", "W", "Te", "S", "W", "Te", "S", "W", "Te", "S", "W", "Te", "S", "W", "Te", "S", "W", "Te"], "cell": [[11.771234, 0.0, 0.0], [5.885126, 10.194473, 0.0], [0.0, 0.0, 24.127408]], "positions": [[7.847572, 10.19348, 7.0], [5.887982, 10.189527, 8.663585], [7.847572, 10.19348, 10.327171], [4.905172, 1.698086, 7.0], [2.945582, 1.694134, 8.663585], [4.905172, 1.698086, 10.327171], [7.846725, 6.797073, 7.002465], [5.882491, 0.005414, 8.663585], [7.846725, 6.797073, 10.324706], [10.789452, 8.496152, 7.002465], [8.824891, 8.500808, 8.663585], [10.789452, 8.496152, 10.324706], [7.847899, 3.397165, 7.0], [5.888309, 3.393212, 8.663585], [7.847899, 3.397165, 10.327171], [10.790626, 5.096244, 7.0], [8.831036, 5.092291, 8.663585], [10.790626, 5.096244, 10.327171], [7.847052, 0.000758, 7.002465], [11.767944, 3.403572, 8.663585], [7.847052, 0.000758, 10.324706], [10.789779, 1.699837, 7.002465], [8.825218, 1.704493, 8.663585], [10.789779, 1.699837, 10.324706], [13.733353, 6.795323, 7.0], [11.773762, 6.79137, 8.663585], [13.733353, 6.795323, 10.327171], [4.904845, 8.494401, 7.0], [14.716489, 8.490449, 8.663585], [4.904845, 8.494401, 10.327171], [13.732506, 3.398915, 7.002465], [5.882164, 6.801729, 8.663585], [13.732506, 3.398915, 10.324706], [4.903998, 5.097994, 7.002465], [14.710671, 5.10265, 8.663585], [4.903998, 5.097994, 10.324706], [13.439063, 8.273299, 17.127408], [14.79722, 9.580282, 15.651403], [13.439063, 8.273299, 13.756171], [12.533735, 5.136538, 17.127408], [13.891891, 6.443522, 15.651403], [12.533735, 5.136538, 13.756171], [11.628406, 1.999778, 17.127408], [12.986563, 3.306761, 15.651403], [11.628406, 1.999778, 13.756171], [10.269923, 7.489109, 17.127408], [11.628079, 8.796092, 15.651403], [10.269923, 7.489109, 13.756171], [9.364594, 4.352348, 17.127408], [10.722751, 5.659331, 15.651403], [9.364594, 4.352348, 13.756171], [8.459266, 1.215587, 17.127408], [9.817422, 2.522571, 15.651403], [8.459266, 1.215587, 13.756171], [7.100782, 6.704919, 17.127408], [8.458938, 8.011902, 15.651403], [7.100782, 6.704919, 13.756171], [6.195454, 3.568158, 17.127408], [7.55361, 4.875141, 15.651403], [6.195454, 3.568158, 13.756171], [5.290125, 0.431397, 17.127408], [6.648281, 1.73838, 15.651403], [5.290125, 0.431397, 13.756171], [3.931641, 5.920729, 17.127408], [5.289798, 7.227712, 15.651403], [3.931641, 5.920729, 13.756171], [3.026313, 2.783968, 17.127408], [4.384469, 4.090951, 15.651403], [3.026313, 2.783968, 13.756171], [8.006111, 9.84168, 17.127408], [3.479141, 0.95419, 15.651403], [8.006111, 9.84168, 13.756171], [16.608204, 9.057489, 17.127408], [0.31, 0.17, 15.651403], [16.608204, 9.057489, 13.756171]]}, "relaxed": {"symbols": ["Se", "Mo", "Se", "Se", "Mo", "Se", "Se", "W", "Se", "Se", "W", "Se", "Se", "Mo", "Se", "Se", "Mo", "Se", "Se", "W", "Se", "Se", "W", "Se", "Se", "Mo", "Se", "Se", "Mo", "Se", "Se", "W", "Se", "Se", "W", "Se", "S", "W", "Te", "S", "W", "Te", "S", "W", "Te", "S", "W", "Te", "S", "W", "Te", "S", "W", "Te", "S", "W", "Te", "S", "W", "Te", "S", "W", "Te", "S", "W", "Te", "S", "W", "Te", "S", "W", "Te", "S", "W", "Te"], "cell": [[11.771234, 0.0, 0.0], [5.885126, 10.194473, 0.0], [0.0, 0.0, 24.454067]], "positions": [[7.848557, 10.191199, 7.0], [5.888154, 10.187944, 8.6344], [7.848165, 10.193737, 10.264706], [4.906531, 1.695536, 7.00079], [2.946146, 1.693714, 8.635133], [4.906735, 1.697955, 10.271397], [7.845574, 6.799383, 7.003716], [5.882009, 0.006905, 8.634696], [7.84898, 6.79934, 10.263816], [10.788087, 8.498533, 7.003901], [8.824915, 8.503145, 8.634666], [10.790363, 8.501537, 10.266934], [7.849471, 3.395111, 7.000566], [5.889539, 3.39178, 8.635168], [7.849384, 3.394198, 10.272579], [10.791823, 5.093945, 7.000647], [8.832623, 5.090653, 8.635362], [10.791721, 5.094736, 10.272831], [7.845597, 0.002907, 7.003957], [11.766241, 3.405475, 8.635667], [7.844911, 0.002117, 10.267892], [10.788603, 1.701898, 7.003837], [8.82349, 1.705798, 8.634777], [10.784337, 1.701485, 10.265008], [13.734841, 6.792711, 7.000935], [11.774917, 6.789973, 8.636617], [13.735336, 6.79121, 10.272953], [4.906367, 8.492279, 7.000096], [14.716955, 8.48809, 8.635629], [4.906412, 8.488627, 10.266213], [13.731159, 3.401388, 7.00397], [5.881981, 6.802471, 8.634651], [13.72863, 3.402217, 10.267799], [4.902578, 5.10047, 7.003922], [14.71015, 5.10341, 8.635509], [4.904579, 5.097809, 10.267482], [13.438851, 8.273352, 17.452084], [14.796627, 9.580728, 15.946148], [13.438767, 8.273996, 14.010447], [12.533827, 5.137236, 17.451686], [13.891121, 6.443729, 15.94557], [12.534499, 5.136439, 14.0094], [11.627596, 1.999954, 17.453065], [12.987412, 3.307483, 15.94683], [11.632276, 2.000808, 14.014936], [10.270943, 7.488841, 17.452395], [11.628108, 8.795601, 15.94514], [10.268155, 7.486129, 14.012504], [9.365205, 4.352809, 17.453111], [10.722442, 5.658406, 15.94522], [9.364385, 4.352391, 14.010153], [8.459356, 1.214889, 17.452245], [9.817561, 2.523589, 15.945695], [8.4609, 1.217443, 14.011117], [7.099404, 6.705093, 17.452654], [8.458574, 8.010128, 15.948813], [7.097148, 6.70503, 14.015942], [6.194464, 3.568512, 17.452469], [7.553396, 4.874697, 15.946374], [6.194271, 3.568213, 14.010068], [5.291727, 0.430565, 17.452345], [6.648428, 1.738545, 15.944742], [5.290561, 0.428805, 14.011379], [3.931278, 5.921285, 17.45229], [5.288468, 7.228533, 15.946991], [3.929549, 5.9229, 14.011718], [3.02676, 2.785379, 17.453191], [4.384455, 4.091357, 15.94534], [3.028214, 2.782421, 14.012341], [8.005921, 9.840514, 17.454067], [3.480517, 0.953773, 15.947955], [8.006956, 9.839156, 14.01863], [16.607256, 9.057269, 17.452939], [0.310413, 0.170722, 15.949434], [16.608242, 9.060931, 14.017272]]}}, "run_times": ["r²SCAN+rVV10 relaxation of a free sheet in VASP, on 5×5 k-points (12 atoms): 2,702 s on 16 vCPUs (Intel Xeon).", "r²SCAN and HSE06 bands of a free sheet in VASP, on 6×6 k-points (12 atoms): 463 s on 60 vCPUs (Intel Xeon).", "r²SCAN bands of a free sheet with spin–orbit coupling in VASP, on 6×6 k-points (12 atoms): 241 s on 60 vCPUs (Intel Xeon).", "r²SCAN+rVV10 relaxation of a free sheet in VASP, on 10×10 k-points (3 atoms): 247 s on 16 vCPUs (Intel Xeon).", "r²SCAN and HSE06 bands of a free sheet in VASP, on 18×18 k-points (3 atoms): 421 s on 16 vCPUs (AMD EPYC).", "r²SCAN bands of a free sheet with spin–orbit coupling in VASP, on 36×36 k-points (3 atoms): 406 s on 16 vCPUs (Intel Xeon).", "r²SCAN+rVV10 search for the stack's spacing in VASP, on 2×2 k-points (75 atoms): 3,347 s on 60 vCPUs (AMD EPYC).", "r²SCAN+rVV10 relaxation of the stack in VASP, on 2×2 k-points (75 atoms): 1,348 s on 60 vCPUs (AMD EPYC).", "r²SCAN+rVV10 energy and dipole of the stack in VASP, on 2×2 k-points (75 atoms): 3,730 s on 60 vCPUs (AMD EPYC).", "r²SCAN+rVV10 energy and dipole of the stack's lower sheet in VASP, on 2×2 k-points (36 atoms): 368 s on 60 vCPUs (AMD EPYC).", "r²SCAN+rVV10 energy and dipole of the stack's upper sheet in VASP, on 2×2 k-points (39 atoms): 494 s on 60 vCPUs (Intel Xeon)."]}